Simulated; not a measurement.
{"material": "amorphous C₈₇N₇Si₆ at 2.672 g/cm³", "family": "covalent amorphous films", "design": {"base": "C", "second": "N", "second_percent": 7, "third": "Si", "third_percent": 6, "fourth": null, "fourth_percent": 0, "packing": 79}, "nominal_atomic_percent": {"C": 87.0, "N": 7.0, "Si": 6.0}, "method": "One cell of this glass, which learned potentials quenched from the melt and DFT then relaxed. One cell's values scatter about the glass's. Springs hindered gas molecules from forming while it was hot, and where there is Si they also hinder any O from bonding to C or H. The density is an input. So fast a quench leaves far more dangling bonds than a real film has, and the composition may really crystallise or unmix. VASP then calculated the cells in r²SCAN+rVV10 at one k-point, without spin. A cell counts as relaxed if no force is over 0.15 eV/Å. A learned potential proposes how the ions follow a strain or a field, and directions in which it slides are pinned. That can leave one cell's modulus a fifth too high. The moduli are Voigt's averages, an upper bound. Neighbours are counted within 0.4 Å of the sum of their covalent radii but not across four-membered rings, and their means are over the atoms other than hydrogen. The mean bond length averages each kind of bond's median, and leaves out bonds to hydrogen. The formation energy is from the elements' crystals and molecules, whose runs had their own cutoff and k-meshes, with no correction. The electrons' responses are plain r²SCAN's. The spectrum is of independent electrons on a finer mesh, with the empty bands raised by HSE06's shift. The index is at 633 nm, from ε∞ in a finite field, with that spectrum's dispersion. A defect's absorption can pull a cell's index below √ε∞.", "check_against_measurements": {"summary": "Against measurements on deposited films, at their measured densities, this method's mean error, and its root-mean-square error in a change, were: Young's modulus 15% high and 31% (9 cases, and 4 with no value); index 31% high and 76% (10 cases, and 7 with no value); dielectric constant κ 4% low and 23% (13 cases, and 1 with no value). Over amorphous materials of all sorts, they were 1% high and 2% for 50 bond lengths, and 1% high and 13% for 53 coordination numbers. The index did no better than predicting no change. No formation energy or thermal conductivity was compared.", "properties": {"Young's modulus": {"bar": "missed, with an error in a change of 31%, against a bar of 22% and 143% for predicting no change", "least_change_taken_as_resolved": "37%"}, "dielectric constant κ": {"bar": "missed, with an error in a change of 23%, against a bar of 15% and 40% for predicting no change", "least_change_taken_as_resolved": "27%"}, "mean bond length": {"bar": "missed, with an error in a change of 2.7% among films, against a bar of 2% and 22% for predicting no change", "least_change_taken_as_resolved": "4%"}, "mean coordination number": {"bar": "missed, with an error in a change of 13% (15% among films), against a bar of 10% and 69% for predicting no change", "least_change_taken_as_resolved": "17%"}}, "failed": {"refractive index": "an error in a change of 76%, against a bar of 3.5% and 18% for predicting no change"}}, "atoms_in_the_cell": {"C": 89, "N": 8, "Si": 6}, "density_g_per_cm3": 2.672, "youngs_modulus_gpa": 442.239, "mean_coordination": 3.476, "mean_bond_length_angstrom": 1.554, "formation_energy_ev_per_atom": 0.45, "pressure_gpa": -5.672, "bulk_modulus_gpa": 244.843, "shear_modulus_gpa": 184.425, "failures": [], "structure_from_the_learned_potential": {"cubic_cell_side_angstrom": 9.43, "positions_angstrom": {"C": [[8.731, 4.379, 2.256], [7.284, 8.407, 4.165], [3.91, 1.166, 2.946], [3.017, 8.182, 8.661], [5.413, 1.581, 6.278], [3.431, 5.493, 4.468], [8.292, 6.874, 7.909], [1.963, 5.244, 6.528], [4.288, 3.528, 1.1], [5.663, 0.494, 1.357], [4.595, 5.981, 2.431], [6.262, 1.673, 3.712], [4.202, 8.738, 9.208], [3.364, 5.709, 3.062], [6.717, 6.93, 7.821], [1.761, 3.345, 4.824], [5.735, 1.111, 9.394], [6.704, 7.916, 6.575], [4.116, 0.853, 4.388], [2.073, 5.842, 0.065], [1.191, 5.334, 3.761], [8.686, 4.613, 9.249], [7.098, 2.935, 3.578], [6.656, 2.285, 9.183], [4.533, 8.924, 1.237], [1.492, 8.128, 1.175], [8.76, 8.496, 2.372], [7.785, 3.195, 2.257], [8.39, 5.831, 2.307], [2.985, 3.086, 1.605], [7.302, 7.958, 2.617], [4.918, 6.056, 0.958], [2.197, 8.849, 2.218], [0.287, 4.315, 1.109], [6.991, 6.489, 2.332], [6.993, 4.698, 0.29], [4.665, 0.684, 7.113], [9.252, 7.927, 5.795], [7.299, 8.638, 0.266], [9.025, 6.568, 6.588], [1.197, 5.546, 1.303], [6.468, 7.403, 9.341], [5.327, 1.61, 2.409], [8.711, 8.176, 4.537], [5.384, 2.966, 1.643], [4.528, 5.645, 6.733], [2.009, 8.954, 4.759], [2.877, 8.377, 7.321], [7.378, 3.707, 4.68], [5.989, 5.576, 7.464], [9.051, 6.141, 9.043], [8.041, 0.422, 2.39], [4.461, 4.719, 0.115], [1.051, 6.411, 8.595], [4.928, 0.45, 8.516], [2.114, 4.936, 4.979], [5.607, 6.566, 4.608], [9.178, 5.108, 3.544], [9.283, 6.475, 1.163], [6.074, 3.148, 8.137], [3.237, 0.103, 5.207], [5.271, 1.428, 4.871], [6.641, 3.761, 5.934], [6.495, 6.095, 0.894], [1.827, 7.7, 6.726], [1.944, 5.578, 2.648], [3.331, 5.302, 7.293], [6.969, 4.974, 6.487], [6.424, 7.64, 5.232], [6.732, 3.314, 1.079], [4.51, 5.914, 5.268], [1.136, 6.451, 7.104], [8.199, 5.504, 5.885], [3.103, 4.864, 8.743], [6.003, 2.783, 6.771], [1.727, 2.555, 3.652], [2.058, 7.373, 9.422], [3.622, 9.352, 6.552], [2.869, 2.306, 2.728], [3.498, 9.321, 2.167], [5.019, 7.596, 0.444], [1.476, 8.824, 3.478], [0.171, 7.873, 1.374], [7.459, 0.603, 3.865], [0.142, 8.407, 3.525], [5.735, 6.264, 3.214], [6.941, 9.15, 1.643], [8.325, 4.824, 4.687], [5.913, 4.53, 8.613]], "N": [[0.534, 1.871, 3.531], [8.946, 3.64, 8.141], [8.63, 1.125, 6.84], [0.364, 1.72, 0.45], [0.849, 2.899, 5.765], [2.253, 3.575, 8.532], [7.967, 9.35, 8.867], [1.258, 8.221, 5.677]], "Si": [[1.48, 3.063, 0.551], [8.213, 8.85, 7.188], [9.052, 1.807, 2.01], [8.51, 1.854, 8.524], [1.032, 3.778, 7.278], [9.026, 1.694, 5.146]]}}, "structure_relaxed_by_dft": {"cubic_cell_side_angstrom": 9.43, "positions_angstrom": {"C": [[8.722, 4.39, 2.257], [7.289, 8.401, 4.166], [3.906, 1.163, 2.949], [3.016, 8.158, 8.636], [5.428, 1.574, 6.266], [3.435, 5.472, 4.462], [8.287, 6.908, 7.911], [1.971, 5.235, 6.525], [4.309, 3.529, 1.103], [5.649, 0.499, 1.357], [4.593, 5.97, 2.429], [6.271, 1.683, 3.706], [4.192, 8.76, 9.192], [3.359, 5.723, 3.06], [6.693, 6.939, 7.829], [1.758, 3.356, 4.808], [5.738, 1.114, 9.396], [6.669, 7.923, 6.584], [4.141, 0.818, 4.376], [2.08, 5.831, 0.068], [1.176, 5.374, 3.759], [8.678, 4.629, 9.245], [7.073, 2.968, 3.572], [6.68, 2.272, 9.188], [4.527, 8.913, 1.222], [1.48, 8.152, 1.144], [8.755, 8.504, 2.376], [7.786, 3.211, 2.272], [8.39, 5.848, 2.306], [3.005, 3.126, 1.641], [7.297, 7.971, 2.625], [4.92, 6.06, 0.956], [2.186, 8.862, 2.203], [0.267, 4.323, 1.114], [6.984, 6.508, 2.33], [7.001, 4.695, 0.29], [4.689, 0.651, 7.091], [9.241, 7.94, 5.816], [7.287, 8.674, 0.271], [9.039, 6.572, 6.585], [1.192, 5.557, 1.307], [6.457, 7.418, 9.341], [5.326, 1.61, 2.411], [8.716, 8.119, 4.532], [5.402, 2.955, 1.634], [4.533, 5.641, 6.73], [2.035, 8.931, 4.735], [2.918, 8.32, 7.291], [7.353, 3.735, 4.669], [5.989, 5.578, 7.46], [9.045, 6.142, 9.039], [8.036, 0.434, 2.397], [4.479, 4.72, 0.105], [1.055, 6.4, 8.596], [4.93, 0.452, 8.502], [2.114, 4.92, 4.973], [5.605, 6.576, 4.601], [9.168, 5.13, 3.523], [9.289, 6.484, 1.157], [6.055, 3.137, 8.139], [3.267, 0.059, 5.182], [5.295, 1.413, 4.86], [6.623, 3.791, 5.936], [6.498, 6.114, 0.892], [1.847, 7.661, 6.691], [1.933, 5.617, 2.648], [3.331, 5.294, 7.291], [6.97, 4.992, 6.484], [6.429, 7.64, 5.237], [6.755, 3.302, 1.079], [4.512, 5.906, 5.262], [1.134, 6.428, 7.093], [8.201, 5.524, 5.867], [3.106, 4.855, 8.743], [5.979, 2.794, 6.782], [1.731, 2.544, 3.672], [2.047, 7.36, 9.414], [3.665, 9.301, 6.527], [2.866, 2.301, 2.731], [3.486, 9.331, 2.158], [5.003, 7.604, 0.449], [1.498, 8.773, 3.476], [0.161, 7.894, 1.349], [7.483, 0.619, 3.879], [0.137, 8.351, 3.531], [5.739, 6.257, 3.216], [6.934, 9.168, 1.651], [8.301, 4.866, 4.669], [5.906, 4.533, 8.62]], "N": [[0.54, 1.803, 3.595], [8.937, 3.65, 8.147], [8.653, 1.118, 6.862], [0.388, 1.721, 0.48], [0.816, 2.917, 5.76], [2.252, 3.576, 8.556], [7.989, 9.377, 8.886], [1.256, 8.223, 5.689]], "Si": [[1.489, 3.07, 0.591], [8.213, 8.842, 7.2], [9.077, 1.807, 2.058], [8.527, 1.832, 8.549], [1.034, 3.755, 7.283], [9.011, 1.706, 5.165]]}}, "run_times": ["melt and quenches on learned NEPs in LAMMPS, and an anneal on PET-MAD-S 1.6, 6 runs (97 to 104 atoms): 3,740 to 4,278 s each on 4 vCPUs (Intel Xeon).", "r²SCAN+rVV10 relaxation in VASP, 4 runs (97 to 104 atoms): 305 to 844 s each on 16 vCPUs (AMD EPYC, Intel Xeon).", "a step, with no result, 3 runs: 29 to 2,908 s each on 16 vCPUs (AMD EPYC, Intel Xeon).", "r²SCAN+rVV10 elastic constants in VASP, 4 runs (97 to 104 atoms): 384 to 1,348 s each on 16 vCPUs (AMD EPYC, Intel Xeon).", "HSE06 levels in VASP, 3 runs (97 to 104 atoms): 57 to 370 s each on 16 vCPUs (AMD EPYC, Intel Xeon).", "r²SCAN optical spectrum in VASP, 3 runs (97 to 104 atoms): 265 to 391 s each on 16 vCPUs (AMD EPYC)."]}